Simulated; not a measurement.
{"series": "Guests making the same hops into vacancies of amorphous Ti₃₈B₂₅N₃₇: hop 2, between sites of Ti", "what_changes": "the guest", "about": "These values are gathered from the members' own records, and the series may have further members that aren't given here. A pair of members is compared in the methods that have both. The methods disagree on it if two put it in opposite orders, each by more than any stated margin, and it's otherwise too close to tell if one is within that margin. Signs are counted likewise. A percentage is null where the mean size is within the margin. Agreement between methods doesn't show that they're right.", "quantities": [{"quantity": "the energy of putting the guest on that site, against both elements, in eV", "methods_and_checks": ["Plane-wave PAW DFT, on paths that a learned potential proposed, in cells of 100 to 120 atoms that learned potentials quenched. The other methods are single points on them, and PBEsol's and RPBE's are scaled to their own volumes. This sort of host hasn't been checked. In metallic glasses, changes between guests in the main method's mean activation over the host's own atom missed those in measured activation energies of diffusion by 105% of their size. Sites differ, and one guest's barriers in one host scatter by a median 60% of their mean."], "members": [{"member": "Li", "r²SCAN": 0.75, "PBEsol": 1.09, "RPBE": 0.61}, {"member": "Be", "r²SCAN": 1.59, "PBEsol": 1.78, "RPBE": 1.34}, {"member": "B", "r²SCAN": 3.19, "PBEsol": 3.19, "RPBE": 2.8}, {"member": "Na", "r²SCAN": 1.67, "PBEsol": 2.1, "RPBE": 1.68}, {"member": "Mg", "r²SCAN": 0.87, "PBEsol": 1.14, "RPBE": 0.88}, {"member": "Al", "PBEsol": 1.55, "RPBE": 1.42}, {"member": "Si", "r²SCAN": 3.14, "PBEsol": 2.97, "RPBE": 2.97}, {"member": "P", "note": "With no vacancy beside it, the guest slid 1.0 Å off the site.", "r²SCAN": 3.51, "PBEsol": 3.47, "RPBE": 3.23}, {"member": "K", "r²SCAN": 3.15, "PBEsol": 3.37, "RPBE": 3.25}, {"member": "V", "r²SCAN": 1.18, "PBEsol": 1.43, "RPBE": 1.26}, {"member": "Cr"}, {"member": "Mn"}, {"member": "Fe"}, {"member": "Co"}, {"member": "Ni"}, {"member": "Cu", "r²SCAN": 2.51, "PBEsol": 2.7, "RPBE": 2.27}, {"member": "Zn", "r²SCAN": 2.59, "PBEsol": 2.8, "RPBE": 2.36}, {"member": "Ga", "r²SCAN": 3.4, "PBEsol": 3.32, "RPBE": 3.2}, {"member": "Ge", "r²SCAN": 4.1, "PBEsol": 3.83, "RPBE": 3.64}, {"member": "Y", "r²SCAN": -0.15, "RPBE": -0.12}, {"member": "Zr", "r²SCAN": -0.01, "PBEsol": -0.06, "RPBE": -0.04}, {"member": "Nb", "r²SCAN": 1.38, "PBEsol": 1.26, "RPBE": 1.23}, {"member": "Mo", "r²SCAN": 2.7, "PBEsol": 2.55, "RPBE": 2.42}, {"member": "Ru", "r²SCAN": 2.93, "PBEsol": 3.08, "RPBE": 2.73}, {"member": "Rh", "r²SCAN": 2.32, "PBEsol": 2.5, "RPBE": 2.07}, {"member": "Pd", "r²SCAN": 2.41, "PBEsol": 2.53, "RPBE": 2.16}, {"member": "Ag", "r²SCAN": 3.43, "PBEsol": 3.55, "RPBE": 3.18}, {"member": "In", "r²SCAN": 4.07, "PBEsol": 4.06, "RPBE": 4.0}, {"member": "Sn", "r²SCAN": 4.34, "PBEsol": 4.17, "RPBE": 3.98}, {"member": "Sb", "note": "With no vacancy beside it, the guest slid 1.2 Å off the site.", "r²SCAN": 4.66, "PBEsol": 4.52, "RPBE": 4.28}, {"member": "La", "PBEsol": 0.82, "RPBE": 0.76}, {"member": "Hf", "r²SCAN": 0.0, "PBEsol": -0.01, "RPBE": 0.03}, {"member": "Ta", "r²SCAN": 1.48, "PBEsol": 1.32, "RPBE": 1.33}, {"member": "W", "r²SCAN": 3.25, "PBEsol": 2.98, "RPBE": 2.93}, {"member": "Re", "r²SCAN": 3.64, "PBEsol": 3.56, "RPBE": 3.39}, {"member": "Ir", "r²SCAN": 2.87, "PBEsol": 3.02, "RPBE": 2.6}, {"member": "Pt", "r²SCAN": 2.54, "PBEsol": 2.69, "RPBE": 2.3}, {"member": "Au", "note": "With no vacancy beside it, the guest slid 1.0 Å off the site.", "r²SCAN": 3.47, "PBEsol": 3.57, "RPBE": 3.18}, {"member": "Bi", "note": "With no vacancy beside it, the guest slid 1.1 Å off the site.", "r²SCAN": 5.04, "PBEsol": 4.85, "RPBE": 4.58}]}, {"quantity": "the guest's binding to the vacancy, positive where they attract, in eV", "methods_and_checks": ["Plane-wave PAW DFT, on paths that a learned potential proposed, in cells of 100 to 120 atoms that learned potentials quenched. The other methods are single points on them, and PBEsol's and RPBE's are scaled to their own volumes. This sort of host hasn't been checked. In metallic glasses, changes between guests in the main method's mean activation over the host's own atom missed those in measured activation energies of diffusion by 105% of their size. Sites differ, and one guest's barriers in one host scatter by a median 60% of their mean."], "members": [{"member": "Li", "note": "The pair falls from its start with hardly any barrier, so that is no resting place."}, {"member": "Be", "note": "The guest's places with and without the vacancy are 1.6 Å apart, so the difference between two sites might count as binding."}, {"member": "B", "note": "Its record lists a doubt.", "r²SCAN": -0.85, "PBEsol": -0.85, "RPBE": -0.68}, {"member": "Na", "note": "The pair falls from its start with hardly any barrier, so that is no resting place."}, {"member": "Mg", "PBEsol": -0.05, "RPBE": -0.05}, {"member": "Al", "PBEsol": -0.09, "RPBE": -0.1}, {"member": "Si", "note": "Its record lists a doubt.", "r²SCAN": -0.17, "PBEsol": -0.06, "RPBE": -0.12}, {"member": "P", "note": "The guest's places with and without the vacancy are 3.7 Å apart, so the difference between two sites would count as binding."}, {"member": "K", "note": "The guest's places with and without the vacancy are 2.9 Å apart, so the difference between two sites would count as binding."}, {"member": "V", "r²SCAN": -0.21, "PBEsol": -0.26, "RPBE": -0.19}, {"member": "Cr"}, {"member": "Mn"}, {"member": "Fe"}, {"member": "Co"}, {"member": "Ni"}, {"member": "Cu", "r²SCAN": -0.78, "PBEsol": -0.72}, {"member": "Zn", "note": "The guest's places with and without the vacancy are 3.0 Å apart, so the difference between two sites would count as binding."}, {"member": "Ga", "r²SCAN": -0.26, "PBEsol": -0.28, "RPBE": -0.27}, {"member": "Ge", "note": "The pair falls from its start with hardly any barrier, so that is no resting place."}, {"member": "Y", "r²SCAN": 0.76, "PBEsol": 0.62, "RPBE": 0.76}, {"member": "Zr", "r²SCAN": 0.44, "PBEsol": 0.44, "RPBE": 0.39}, {"member": "Nb", "note": "Its record lists a doubt.", "r²SCAN": -0.01, "PBEsol": 0.02, "RPBE": -0.01}, {"member": "Mo", "note": "Its record lists a doubt.", "r²SCAN": -0.18, "PBEsol": -0.22, "RPBE": -0.17}, {"member": "Ru", "note": "Its record lists a doubt.", "r²SCAN": -0.26, "RPBE": -0.18}, {"member": "Rh", "note": "Its record lists a doubt.", "r²SCAN": -0.94, "PBEsol": -0.88, "RPBE": -0.86}, {"member": "Pd", "r²SCAN": -0.84, "PBEsol": -0.77, "RPBE": -0.65}, {"member": "Ag", "note": "The pair falls from its start with hardly any barrier, so that is no resting place."}, {"member": "In", "r²SCAN": -0.03, "PBEsol": -0.08, "RPBE": -0.04}, {"member": "Sn", "PBEsol": -0.44, "RPBE": -0.28}, {"member": "Sb", "note": "Its record lists a doubt.", "r²SCAN": 0.65, "PBEsol": 0.76}, {"member": "La", "note": "The pair falls from its start with hardly any barrier, so that is no resting place."}, {"member": "Hf", "r²SCAN": 0.42, "PBEsol": 0.44, "RPBE": 0.39}, {"member": "Ta", "r²SCAN": 0.18, "PBEsol": 0.18, "RPBE": 0.17}, {"member": "W", "note": "Its record lists a doubt.", "r²SCAN": -0.15, "PBEsol": -0.16, "RPBE": -0.14}, {"member": "Re", "note": "Its record lists a doubt.", "r²SCAN": -0.15, "PBEsol": -0.15, "RPBE": -0.12}, {"member": "Ir", "note": "Its record lists a doubt.", "r²SCAN": -1.11, "PBEsol": -1.01, "RPBE": -1.01}, {"member": "Pt", "note": "Its record lists a doubt.", "r²SCAN": -0.85, "PBEsol": -0.77, "RPBE": -0.66}, {"member": "Au", "note": "Its record lists a doubt.", "r²SCAN": -0.8, "PBEsol": -0.7, "RPBE": -0.59}, {"member": "Bi", "note": "The guest's places with and without the vacancy are 1.3 Å apart, so the difference between two sites might count as binding."}]}, {"quantity": "the hop's barrier, in eV", "methods_and_checks": ["Plane-wave PAW DFT, on paths that a learned potential proposed, in cells of 100 to 120 atoms that learned potentials quenched. The other methods are single points on them, and PBEsol's and RPBE's are scaled to their own volumes. This sort of host hasn't been checked. In metallic glasses, changes between guests in the main method's mean activation over the host's own atom missed those in measured activation energies of diffusion by 105% of their size. Sites differ, and one guest's barriers in one host scatter by a median 60% of their mean."], "members": [{"member": "Li", "note": "The guest hardly rests at its start, as its path rises by under 0.05 eV, on the band or in the single points."}, {"member": "Be", "note": "Its record lists a doubt.", "r²SCAN": 0.11, "PBEsol": 0.16, "RPBE": 0.12}, {"member": "B", "note": "Its record lists a doubt.", "r²SCAN": 0.75, "PBEsol": 0.65, "RPBE": 0.73}, {"member": "Na", "note": "The guest hardly rests at its start, as its path rises by under 0.05 eV, on the band or in the single points."}, {"member": "Mg", "r²SCAN": 0.33, "PBEsol": 0.45, "RPBE": 0.33}, {"member": "Al", "r²SCAN": 0.62, "PBEsol": 0.65, "RPBE": 0.55}, {"member": "Si", "note": "Its record lists a doubt.", "r²SCAN": 1.09, "PBEsol": 1.1, "RPBE": 0.97}, {"member": "P", "note": "Its record lists a doubt.", "r²SCAN": 1.23, "PBEsol": 1.07, "RPBE": 1.29}, {"member": "K", "note": "From both sites the guest relaxed to within 1 Å of one place, so it makes no hop between them."}, {"member": "Ti", "r²SCAN": 1.58, "PBEsol": 1.79, "RPBE": 1.52}, {"member": "V", "r²SCAN": 1.15, "PBEsol": 1.5, "RPBE": 1.18}, {"member": "Cr"}, {"member": "Mn"}, {"member": "Fe"}, {"member": "Co"}, {"member": "Ni"}, {"member": "Cu", "r²SCAN": 0.33, "PBEsol": 0.42, "RPBE": 0.45}, {"member": "Zn", "note": "From both sites the guest relaxed to within 1 Å of one place, so it makes no hop between them."}, {"member": "Ga", "PBEsol": 0.25, "RPBE": 0.14}, {"member": "Ge", "note": "The guest hardly rests at its start, as its path rises by under 0.05 eV, on the band or in the single points."}, {"member": "Y", "r²SCAN": 0.48, "PBEsol": 0.56, "RPBE": 0.53}, {"member": "Zr", "r²SCAN": 1.93, "PBEsol": 2.14, "RPBE": 1.92}, {"member": "Nb", "note": "Its record lists a doubt.", "r²SCAN": 2.18, "PBEsol": 2.52, "RPBE": 2.22}, {"member": "Mo", "note": "Its record lists a doubt.", "r²SCAN": 1.9, "PBEsol": 2.44, "RPBE": 2.02}, {"member": "Ru", "note": "Its record lists a doubt.", "r²SCAN": 2.21, "PBEsol": 2.33, "RPBE": 2.27}, {"member": "Rh", "note": "Its record lists a doubt.", "r²SCAN": 1.3, "PBEsol": 1.49, "RPBE": 1.35}, {"member": "Pd", "r²SCAN": 0.88, "PBEsol": 1.07, "RPBE": 0.97}, {"member": "Ag", "note": "The guest hardly rests at its start, as its path rises by under 0.05 eV, on the band or in the single points."}, {"member": "In", "r²SCAN": 0.19, "PBEsol": 0.22, "RPBE": 0.17}, {"member": "Sn", "r²SCAN": 0.21, "PBEsol": 0.26, "RPBE": 0.22}, {"member": "Sb", "note": "Its record lists a doubt.", "r²SCAN": 1.21, "PBEsol": 1.0, "RPBE": 1.16}, {"member": "La", "note": "The guest hardly rests at its start, as its path rises by under 0.05 eV, on the band or in the single points."}, {"member": "Hf", "r²SCAN": 2.14, "PBEsol": 2.31, "RPBE": 2.09}, {"member": "Ta", "r²SCAN": 2.57, "PBEsol": 2.85, "RPBE": 2.58}, {"member": "W", "note": "Its record lists a doubt.", "r²SCAN": 2.39, "PBEsol": 2.74, "RPBE": 2.38}, {"member": "Re", "note": "Its record lists a doubt.", "r²SCAN": 2.5, "PBEsol": 2.85, "RPBE": 2.58}, {"member": "Ir", "note": "Its record lists a doubt.", "r²SCAN": 1.7, "PBEsol": 1.91, "RPBE": 1.73}, {"member": "Pt", "note": "Its record lists a doubt.", "r²SCAN": 1.4, "PBEsol": 1.49, "RPBE": 1.45}, {"member": "Au", "note": "Its record lists a doubt.", "r²SCAN": 0.66, "PBEsol": 0.76, "RPBE": 0.77}, {"member": "Bi", "note": "The guest hardly rests at its start, as its path rises by under 0.05 eV, on the band or in the single points."}]}, {"quantity": "the energy of forming the vacancy beside the guest and making the hop, over that for the host's own atom, in eV", "methods_and_checks": ["Plane-wave PAW DFT, on paths that a learned potential proposed, in cells of 100 to 120 atoms that learned potentials quenched. The other methods are single points on them, and PBEsol's and RPBE's are scaled to their own volumes. This sort of host hasn't been checked. In metallic glasses, changes between guests in the main method's mean activation over the host's own atom missed those in measured activation energies of diffusion by 105% of their size. Sites differ, and one guest's barriers in one host scatter by a median 60% of their mean."], "members": [{"member": "Li", "note": "The guest hardly rests at its start, as its path rises by under 0.05 eV, on the band or in the single points."}, {"member": "Be", "note": "The guest's places with and without the vacancy are 1.6 Å apart, so the difference between two sites might count as binding."}, {"member": "B", "note": "Its record lists a doubt.", "r²SCAN": 0.02, "PBEsol": -0.29, "RPBE": -0.11}, {"member": "Na", "note": "The guest hardly rests at its start, as its path rises by under 0.05 eV, on the band or in the single points."}, {"member": "Mg", "r²SCAN": -1.12, "PBEsol": -1.3, "RPBE": -1.14}, {"member": "Al", "PBEsol": -1.05, "RPBE": -0.87}, {"member": "Si", "note": "Its record lists a doubt.", "r²SCAN": -0.33, "PBEsol": -0.64, "RPBE": -0.44}, {"member": "P", "note": "The guest's places with and without the vacancy are 3.7 Å apart, so the difference between two sites would count as binding."}, {"member": "K", "note": "From both sites the guest relaxed to within 1 Å of one place, so it makes no hop between them."}, {"member": "V", "r²SCAN": -0.22, "PBEsol": -0.03, "RPBE": -0.15}, {"member": "Cr"}, {"member": "Mn"}, {"member": "Fe"}, {"member": "Co"}, {"member": "Ni"}, {"member": "Cu", "r²SCAN": -0.47, "PBEsol": -0.66, "RPBE": -0.47}, {"member": "Zn", "note": "From both sites the guest relaxed to within 1 Å of one place, so it makes no hop between them."}, {"member": "Ga", "r²SCAN": -1.09, "PBEsol": -1.27, "RPBE": -1.11}, {"member": "Ge", "note": "The guest hardly rests at its start, as its path rises by under 0.05 eV, on the band or in the single points."}, {"member": "Y", "r²SCAN": -1.86, "PBEsol": -1.85, "RPBE": -1.75}, {"member": "Zr", "r²SCAN": -0.1, "PBEsol": -0.1, "RPBE": 0.01}, {"member": "Nb", "note": "Its record lists a doubt.", "r²SCAN": 0.61, "PBEsol": 0.71, "RPBE": 0.7}, {"member": "Mo", "note": "Its record lists a doubt.", "r²SCAN": 0.5, "PBEsol": 0.87, "RPBE": 0.67}, {"member": "Ru", "note": "Its record lists a doubt.", "r²SCAN": 0.88, "PBEsol": 0.77, "RPBE": 0.93}, {"member": "Rh", "note": "Its record lists a doubt.", "r²SCAN": 0.66, "PBEsol": 0.58, "RPBE": 0.69}, {"member": "Pd", "r²SCAN": 0.14, "PBEsol": 0.05, "RPBE": 0.1}, {"member": "Ag", "note": "The guest hardly rests at its start, as its path rises by under 0.05 eV, on the band or in the single points."}, {"member": "In", "r²SCAN": -1.36, "PBEsol": -1.5, "RPBE": -1.3}, {"member": "Sn", "r²SCAN": -0.96, "PBEsol": -1.09}, {"member": "Sb", "note": "Its record lists a doubt.", "PBEsol": -1.55, "RPBE": -0.96}, {"member": "La", "note": "The guest hardly rests at its start, as its path rises by under 0.05 eV, on the band or in the single points."}, {"member": "Hf", "r²SCAN": 0.14, "PBEsol": 0.08, "RPBE": 0.18}, {"member": "Ta", "r²SCAN": 0.81, "PBEsol": 0.87, "RPBE": 0.89}, {"member": "W", "note": "Its record lists a doubt.", "r²SCAN": 0.95, "PBEsol": 1.1, "RPBE": 1.0}, {"member": "Re", "note": "Its record lists a doubt.", "r²SCAN": 1.08, "PBEsol": 1.2, "RPBE": 1.18}, {"member": "Ir", "note": "Its record lists a doubt.", "r²SCAN": 1.23, "PBEsol": 1.12, "RPBE": 1.22}, {"member": "Pt", "note": "Its record lists a doubt.", "r²SCAN": 0.67, "PBEsol": 0.47, "RPBE": 0.59}, {"member": "Au", "note": "Its record lists a doubt.", "PBEsol": -0.33, "RPBE": -0.16}, {"member": "Bi", "note": "The guest hardly rests at its start, as its path rises by under 0.05 eV, on the band or in the single points."}]}]}